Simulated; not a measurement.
{"formula": "C9H7AgN2", "space_group": "P2_1", "property": "point defect", "of": {"defect": "C vacancy", "site": ["C", "2a", 0.4255, 0.6172, 0.9852]}, "method": {"name": "DD-RSH-CAM supercell at one k-point, with the atoms held where r²SCAN+rVV10 left them after a search in PBEsol, and corrected for its size", "program": "VASP 6.6.1, with our DFT code for the band gap and the permittivities, and pydefect 0.10.1 for the correction"}, "notes": ["Only the nearest neighbours are listed, so longer bonds may be left out.", "The remaining notes are on the crystal's structure and ground state.", "The gap in r²SCAN+rVV10 is typically 20 to 30% too narrow, by our tests."], "caution": "Some of these results are doubtful; see the notes after them.", "structure": {"cell": {"a": 9.782, "b": 6.649, "c": 12.36, "beta": 102.23}, "sites": [["Ag", "2a", 0.0096, -0.0092, 0.3781], ["Ag", "2a", 0.0511, 0.0185, 0.8836], ["C", "2a", 0.013, 0.0152, 0.1258], ["C", "2a", 0.0429, 0.0083, 0.6285], ["C", "2a", 0.1378, 0.543, 0.9105], ["C", "2a", 0.1615, 0.4717, 0.3329], ["C", "2a", 0.1748, 0.4457, 0.445], ["C", "2a", 0.1925, 0.0442, 0.6396], ["C", "2a", 0.2141, 0.6477, 0.8444], ["C", "2a", 0.2097, 0.4721, 0.0135], ["C", "2a", 0.2205, 0.9902, 0.2301], ["C", "2a", 0.2327, 0.9841, 0.1214], ["C", "2a", 0.2621, 0.1852, 0.7159], ["C", "2a", 0.2685, 0.942, 0.5725], ["C", "2a", 0.3563, 0.6834, 0.8811], ["C", "2a", 0.3511, 0.5107, 0.0507], ["C", "2a", 0.4024, 0.2287, 0.7219], ["C", "2a", 0.409, 0.9852, 0.5789], ["C", "2a", 0.4255, 0.6172, 0.9852], ["C", "2a", 0.476, 0.1305, 0.6526], ["N", "2a", 0.0244, 0.5118, 0.2871], ["N", "2a", 0.0454, 0.4695, 0.4689], ["N", "2a", 0.082, 0.01, 0.2323], ["N", "2a", 0.1019, 0.0004, 0.056], ["H", "2a", 0.1612, 0.7026, 0.7637], ["H", "2a", 0.155, 0.3825, 0.0642], ["H", "2a", 0.2049, 0.2647, 0.7689], ["H", "2a", 0.2177, 0.8254, 0.5166], ["H", "2a", 0.2384, 0.4582, 0.2825], ["H", "2a", 0.2657, 0.4117, 0.5086], ["H", "2a", 0.3, 0.9835, 0.3053], ["H", "2a", 0.3243, 0.9696, 0.0865], ["H", "2a", 0.4117, 0.7657, 0.8279], ["H", "2a", 0.4036, 0.4568, 0.1315], ["H", "2a", 0.4538, 0.3408, 0.7803], ["H", "2a", 0.4148, 0.6656, 0.343], ["H", "2a", 0.4667, 0.904, 0.5267], ["H", "2a", 0.4642, 0.1489, -0.0152]], "relaxed_in": "r²SCAN+rVV10", "starting_structure": "a measured one from the Crystallography Open Database"}, "values": {"host_band_gap_eV": 5.01, "stable_charges": [0, -2], "transition_levels": [{"charges": "0/-2", "above_valence_band_eV": 4.79, "below_conduction_band_eV": 0.22}]}, "ground_state": {"method": "r²SCAN+rVV10", "program": "our DFT code", "energy_above_hull_meV_per_atom": 214, "magnetic_order": "none"}, "notes_on_the_results": {"notes": ["Charges from +2 to −2 were calculated, in a supercell of 152 atoms whose images lie 11.8 Å apart. There, at one mean-value k-point, away from Γ, VASP relaxed ten defect structures with PBEsol, and then, with r²SCAN+rVV10, the best at each charge that the defect held. A relaxation stops, often at its first step in the second functional, once it is predicted to gain under 4 meV more in the first or 8 meV in the second, and that gain is counted. One that runs out of steps may have up to 50 meV left. The size correction (after Kumagai and Oba) uses a static permittivity of 3.1 to 3.8 by axis. Of three sites it is on the one that is lowest at a charge of 0, by 1.59 and 2.23 eV in PBEsol. Its other charges were started only there, and on another site its levels may differ. Of the 18 sites that C has, only three were calculated.", "VASP then ran DD-RSH-CAM on three of the defect's structures and on the perfect cell, with the atoms held. Those are the states that were stable in r²SCAN or might become so, and the hybrid hasn't tested any other charge. The valence-band top is the perfect cell's highest level, moved by r²SCAN's step from its k-point to the true top, and the gap of 5.0 eV is DD-RSH-CAM's by our DFT code. DD-RSH-CAM's share of exact exchange falls from 100% at short range to 31% at long range, which is the inverse of the crystal's electronic permittivity, and is half way between at 0.4 Å.", "As the Fermi level rises through the gap, the defect's charge goes from 0 to −2. (0/−2) lies 4.79 eV above the valence-band top and 0.22 eV below the conduction-band bottom. It takes more than one electron at once (negative U), and there the charge −1 lies 1.03 eV higher. No positive state was found to be stable in the gap.", "Counting from the valence-band top, the study from r²SCAN+rVV10's energies, in HSE06's gap of 3.8 eV, has no level in the gap.", "At a charge of 0, one H atom nearby moves 1.5 Å, and then has 1 C at 1.10 Å, while one other H atom moves 1.5 Å, and 3 atoms have between them formed 1 C–H bond of 1.10 Å and 1 C–C bond of 1.50 Å. At a charge of −2, one Ag atom nearby moves 1.3 Å towards the site, and then has 1 H at 1.66 Å, and two C have formed a bond of 1.41 Å.", "That near the conduction-band bottom, and at so high a charge, (0/−2) may not lie in the gap at all, given the error of the correction for the cell's size.", "The remaining notes are on the crystal's structure and ground state.", "Its volume ends 9% smaller than in the measured structure from which it began. The calculation leaves out thermal and zero-point expansion."], "on_the_method": {"known_error": "This sort of defect wasn't checked systematically, but donors' levels deeper than 0.1 eV were 0.4 eV from measured ones on average, and anion vacancies' 0.2 eV."}}, "run_times": {"this_property": ["Our DFT code, r²SCAN DFPT permittivity and Born charges with their ground state (76 atoms, 18 k-points, further k-points of its own for the field's response): 35 s on 16 vCPUs (AMD EPYC).", "Our DFT code, RPA@r²SCAN dielectric matrix at one q-point with its ground state (76 atoms, 2 k-points, 3,278 empty bands, 100 eV screening cutoff): 13 min on 16 vCPUs (Intel Xeon).", "Our DFT code, DD-RSH-CAM single point (76 atoms, 8 k-points): 4.6 min on 32 vCPUs (Intel Xeon).", "Our DFT code, DD-RSH-CAM's screened stand-in single point with band energies (76 atoms, 8 k-points, bands at 2 k-points): 5.7 min on 32 vCPUs (Intel Xeon).", "Our DFT code, r²SCAN single point, 2 runs (76 atoms): 14 s (18 k-points) and 25 s (48 k-points) on 16 vCPUs (AMD EPYC).", "Our DFT code, r²SCAN single point with band energies, 4 runs (76 atoms): from 16 s (30 k-points, bands at 4 k-points) to 39 s (18 k-points, bands at 38 k-points) on 16 vCPUs (AMD EPYC), summing to 1.9 min.", "Our DFT code, HSE06 single point with band energies (76 atoms, 8 k-points, bands at 2 k-points): 4.2 min on 32 vCPUs (AMD EPYC).", "Our DFT code, r²SCAN DFPT Γ-point phonons, permittivity and Born charges with their ground state (76 atoms, 18 k-points, further k-points of its own for the field's response): 7.0 min on 16 vCPUs (AMD EPYC).", "pydefect, finite-size charge corrections, 11 runs: 2 to 4 s each on 4 vCPUs (AMD EPYC), summing to 30 s.", "Its runs, timed or not, include those on the perfect crystal, and the semilocal search for the defect's structures."]}}